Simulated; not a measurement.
{"formula": "Sr2CdZnO2S2", "space_group": "P3m1", "property": "band gap", "method": {"name": "HSE06, without phonons or spin–orbit coupling, but for the values that name the coupling", "program": "dft", "known_error": "In our tests on 150 semiconductors to which it gave 1 to 4 eV, HSE06 missed the measured gap by 0.3 eV on average, and was up to about 1 eV too narrow in ionic ones."}, "structure": {"cell": {"a": 3.968, "c": 11.96}, "sites": [["Sr", "1a", 0, 0, 0], ["Sr", "1b", "1/3", "2/3", 0.478], ["Cd", "1c", "2/3", "1/3", 0.7212], ["Zn", "1c", "2/3", "1/3", 0.2207], ["O", "1c", "2/3", "1/3", 0.0636], ["O", "1c", "2/3", "1/3", 0.5436], ["S", "1a", 0, 0, 0.2904], ["S", "1b", "1/3", "2/3", 0.815]], "relaxed_in": "r²SCAN", "starting_structure": "a calculated one from the Open Quantum Materials Database"}, "values": {"band_gap_eV": 3.2, "gap_type": "direct", "valence_top_at": "Γ", "conduction_bottom_at": "Γ", "least_direct_gap_eV": 3.2, "band_gap_with_spin_orbit_eV": 3.18}, "ground_state": {"method": "r²SCAN", "program": "dft", "energy_above_hull_meV_per_atom": 4, "band_gap_eV": 2.6, "magnetic_order": "none"}, "notes_on_the_results": {"notes": ["The gap with spin–orbit coupling is HSE06's, less the 0.02 eV that the coupling takes from the gap in r²SCAN on this structure."]}, "run_times": {"this_property": ["HSE06 single point (8 atoms, 72 k-points): 15 s on 16 vCPUs (Intel Xeon).", "r²SCAN+SOC single point with band energies (8 atoms, 72 k-points, with a search for the band edges over many further k-points): 18 s on 16 vCPUs (Intel Xeon).", "Together these used 8.8 vCPU-minutes.", "Of these, the runs added for a study of the band edges with spin–orbit coupling (methods run: r²SCAN+SOC) used 4.8 vCPU-minutes.", "A calculation may also rest on runs that weren't added for it."]}}